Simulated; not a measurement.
{"formula": "Lu2Co17", "space_group": "P6_3/mmc", "property": "orbital make-up of the electronic states", "method": {"name": "r²SCAN, with Löwdin's projections of the states", "program": "our DFT code", "known_error": "In our tests on 61 crystals, our DFT code and VASP agreed within 0.05 eV on a centre and 1 point on a share nine times in ten, but another choice of orbitals often changes a share by 10 to 60% of itself, and typically moves a centre by 0.1 eV, or by 0.3 for an early metal's d and 0.7 for a metal's p."}, "notes": ["Our DFT code projects the states on free atoms' orbitals, made orthogonal by Löwdin's method, and our own script averages over energy, so counts and shares are approximate.", "A shell's centre is the mean energy of the middle 80% of its filled states, over all its element's atoms, and its marks are the means around their 10% and 90% points. Its count includes its share of the bonds, so a formally empty shell has one too.", "Energies are from the Fermi level, and states are counted down to −12 eV, or −17 for Lu 5d. A shell may have gaps between its marks, so its centre is a mean and needn't be a level. Weight in a distant band can pull a mark far out, and the centre too.", "Densities of states are of both spins, and are converged to about 5%, except beside narrow peaks and in dips. Those at the Fermi level are averaged over about 0.1 eV, so beside a steep edge they take in its tail.", "The rest of the states lies in shells that aren't named, such as most elements' outer s, or in no orbital, as between the atoms. Most metals' empty p shells aren't projected on, so their neighbours' counts and shares take in part of that weight.", "The d shell of Lu is wide enough to take in part of the neighbours' states, so its weight in the filled states and at the Fermi level can be too high.", "r²SCAN puts Lu's filled 4f levels too high, so their centre is too shallow.", "These states are calculated without spin–orbit coupling, which would split Lu 4f.", "The remaining notes are on the crystal's structure and ground state.", "r²SCAN can give a metal moments that are too large, or that the real one lacks, and can choose the wrong order."], "structure": {"cell": {"a": 8.197, "c": 8.032}, "sites": [["Lu", "2b", 0, 0, 0.25], ["Lu", "2c", "1/3", "2/3", 0.25], ["Co", "4f", "1/3", "2/3", 0.6081], ["Co", "6g", 0.5, 0, 0], ["Co", "12j", 0.3704, 0.0406, 0.25], ["Co", "12k", 0.1655, 0.331, 0.0178]], "relaxed_in": "r²SCAN", "starting_structure": "a calculated one from the Materials Project"}, "values": {"filled_shells": {"Lu 5d": {"electrons_per_atom": 2.5, "centre_eV": -3.01, "lower_mark_eV": -5.7, "upper_mark_eV": -0.7}, "Lu 4f": {"electrons_per_atom": 14.0, "centre_eV": -4.53, "lower_mark_eV": -4.6, "upper_mark_eV": -4.4}, "Co 3d": {"electrons_per_atom": 7.8, "centre_eV": -2.92, "lower_mark_eV": -4.9, "upper_mark_eV": -1.0}}, "states_at_the_fermi_level_per_eV_per_atom": 0.86, "mean_states_per_eV_per_atom_in_ranges_from_the_fermi_level": {"−1.5 to 0 eV": 0.8, "−0.3 to 0 eV": 0.77, "0 to 0.3 eV": 0.98, "0 to 1.5 eV": 1.15}, "shares_at_the_fermi_level_percent": {"Co 3d": 84, "Lu 5d": 6, "the rest": 10}, "states_at_the_fermi_level_per_eV_per_atom_of_its_element": {"Lu 5d": 0.46, "Lu 4f": 0.005, "Co 3d": 0.8}}, "ground_state": {"method": "r²SCAN", "program": "our DFT code", "energy_above_hull_meV_per_atom": 0, "magnetic_order": "ferromagnetic"}, "notes_on_the_results": {"notes": ["Within 1.5 eV of the Fermi level the density of states, per eV and atom and averaged over about 0.1 eV, is highest (1.48) at +0.75 eV. It stays above half of that from −0.42 to +1.43 eV. Within 1.5 eV of the Fermi level it is lowest (0.60) at the upper end of that range."]}, "run_times": {"this_property": ["Our DFT code, r²SCAN single point with density of states (38 atoms, 5×5×5 k-mesh, 800-point k-mesh for the density of states, spin-polarised): 10 min on 16 vCPUs (Intel Xeon)."]}}